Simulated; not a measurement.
{"formula": "KOH·H2O", "space_group": "P2_1/c", "property": "band gap", "method": {"name": "HSE06, without phonons or spin–orbit coupling, but for the values that name the coupling", "program": "dft"}, "notes": ["Coordinates of k are in the reciprocal axes of the conventional cell."], "values": {"band_gap_eV": 6.29, "gap_type": "indirect, but nearly direct", "valence_top_at": "zone-boundary point k = (0.5, 0, 0)", "conduction_bottom_at": "Γ", "least_direct_gap_eV": 6.32, "least_direct_gap_at": "Γ", "band_gap_with_spin_orbit_eV": 6.29}, "structure": {"cell": {"a": 5.817, "b": 5.734, "c": 7.827, "beta": 109.53}, "sites": [["K", "4e", 0.2031, 0.2448, 0.4248], ["O", "4e", 0.1552, 0.7438, 0.4142], ["O", "4e", 0.4448, 0.6368, 0.7372], ["H", "4e", 0.269, 0.701, 0.5399], ["H", "4e", 0.2685, 0.7089, 0.8462], ["H", "4e", 0.488, 0.0271, 0.2469]], "relaxed_in": "r²SCAN", "starting_structure": "a calculated one from the Materials Project"}, "ground_state": {"method": "r²SCAN", "program": "dft", "energy_above_hull_meV_per_atom": 0, "band_gap_eV": 5.17, "magnetic_order": "none"}, "notes_on_the_results": {"notes": ["Spin–orbit coupling doesn't change the gap in r²SCAN on this structure, and so is taken not to change HSE06's."], "on_the_method": {"known_error": "In our tests on 19 crystals other than halides to which it gave over 6 eV, HSE06 missed the measured gap, mostly an edge of absorption, by 0.65 eV on average, and was usually too narrow."}}, "run_times": {"this_property": ["HSE06 single point with band energies (24 atoms, 24 k-points, bands at 4 k-points): 14 s on 16 vCPUs (AMD EPYC).", "r²SCAN+SOC single point with band energies (24 atoms, 36 k-points, with a search for the band edges over many further k-points): 10 s on 16 vCPUs (AMD EPYC).", "Together these used 6.4 vCPU-minutes.", "Of these, the runs added for a study of the band edges with spin–orbit coupling (methods run: r²SCAN+SOC) used 2.7 vCPU-minutes.", "A calculation may also rest on runs that weren't added for it."]}}